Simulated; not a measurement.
{"formula": "C22H32N4O4", "space_group": "P-1", "property": "orbital make-up of the electronic states", "method": {"name": "r²SCAN+rVV10, with Löwdin's projections of the states", "program": "our DFT code", "known_error": "In our tests on 61 crystals, our DFT code and VASP agreed within 0.05 eV on a centre and 1 point on a share nine times in ten, but another choice of orbitals often changes a share by 10 to 60% of itself, and typically moves a centre by 0.1 eV, or by 0.3 for an early metal's d and 0.7 for a metal's p."}, "notes": ["Our DFT code projects the states on free atoms' orbitals, made orthogonal by Löwdin's method, and our own script averages over energy, so counts and shares are approximate.", "A shell's centre is the mean energy of the middle 80% of its filled states, over all its element's atoms, and its marks are the means around their 10% and 90% points. Its count includes its share of the bonds, so a formally empty shell has one too.", "Energies are from the valence-band top, and states are counted down to −12 eV. A shell may have gaps between its marks, so its centre is a mean and needn't be a level. Weight in a distant band can pull a mark far out, and the centre too.", "The shares of the highest filled and the lowest empty state are means over any states that are degenerate with them. Those within 0.3 eV can differ, since a flatter band nearby can outweigh that state.", "The rest of the states lies in shells that aren't named, such as most elements' outer s, or in no orbital, as between the atoms.", "The remaining notes are on the crystal's structure and ground state.", "In a crystal of molecules, the gap in r²SCAN+rVV10 was typically 35 to 45% narrower than by G₀W₀ in our tests."], "caution": "Some of these results are doubtful; see the notes after them.", "values": {"filled_shells": {"C 2p": {"electrons_per_atom": 2.8, "centre_eV": -5.24, "lower_mark_eV": -9.4, "upper_mark_eV": -1.6}, "H 1s": {"electrons_per_atom": 0.6, "centre_eV": -6.0, "lower_mark_eV": -10.0, "upper_mark_eV": -2.9}, "O 2p": {"electrons_per_atom": 4.7, "centre_eV": -4.22, "lower_mark_eV": -8.6, "upper_mark_eV": -1.2}, "N 2p": {"electrons_per_atom": 3.9, "centre_eV": -5.66, "lower_mark_eV": -10.2, "upper_mark_eV": -1.4}}, "shares_within_0.3_eV_of_the_valence_band_top_percent": {"C 2p": 64, "O 2p": 25, "N 2p": 9, "H 1s": 1, "the rest": 1}, "shares_within_0.3_eV_of_the_conduction_band_bottom_percent": {"C 2p": 79, "O 2p": 8, "H 1s": 4, "N 2p": 3, "the rest": 7}, "shares_of_the_highest_filled_state_percent": {"C 2p": 65, "O 2p": 24, "N 2p": 9, "H 1s": 1, "the rest": 1}, "shares_of_the_lowest_empty_state_percent": {"C 2p": 84, "O 2p": 6, "H 1s": 2, "N 2p": 2, "the rest": 7}}, "structure": {"cell": {"a": 4.97, "b": 8.796, "c": 12.317, "alpha": 105.65, "beta": 91.33, "gamma": 89.87}, "sites": [["C", "2i", 0.0477, 0.366, 0.3183], ["C", "2i", 0.0898, 0.8737, 0.8204], ["C", "2i", 0.0774, 0.808, 0.4448], ["C", "2i", 0.1302, 0.7158, 0.7666], ["C", "2i", 0.1299, 0.0462, 0.2106], ["C", "2i", 0.1837, 0.6435, 0.3999], ["C", "2i", 0.2653, 0.2867, 0.3503], ["C", "2i", 0.3048, 0.128, 0.2972], ["C", "2i", 0.3482, 0.3596, 0.0071], ["C", "2i", 0.352, 0.5116, 0.1028], ["C", "2i", 0.3881, 0.3961, 0.8946], ["H", "2i", 0.1414, 0.1873, 0.552], ["H", "2i", 0.1998, 0.4398, 0.6233], ["H", "2i", 0.1493, 0.8805, 0.3919], ["H", "2i", 0.1598, 0.8575, 0.53], ["H", "2i", 0.1591, 0.2955, 0.0055], ["H", "2i", 0.2265, 0.9367, 0.8873], ["H", "2i", 0.1836, 0.5869, 0.0915], ["H", "2i", 0.2194, 0.4703, 0.8804], ["H", "2i", 0.2164, 0.1899, 0.8013], ["H", "2i", 0.3027, 0.655, 0.7899], ["H", "2i", 0.3419, 0.8476, 0.1776], ["H", "2i", 0.3258, 0.485, 0.1836], ["H", "2i", 0.4137, 0.274, 0.7279], ["H", "2i", 0.4017, 0.3477, 0.4175], ["H", "2i", 0.4753, 0.0669, 0.3221], ["H", "2i", 0.5108, 0.281, 0.0199], ["O", "2i", 0.1603, 0.8924, 0.157], ["O", "2i", 0.4294, 0.6196, 0.3912], ["N", "2i", -0.0029, 0.5279, 0.3691], ["N", "2i", 0.3945, 0.2479, 0.8031]], "relaxed_in": "r²SCAN+rVV10", "starting_structure": "a measured one from the Crystallography Open Database"}, "ground_state": {"method": "r²SCAN+rVV10", "program": "our DFT code", "energy_above_hull_meV_per_atom": 117, "magnetic_order": "none"}, "notes_on_the_results": {"notes": ["What a shell has below the lowest energy that is counted, as in the 2s bands of N, O and F, is left out, so its count can be short. That limit may run through a band here, so the marks and centres of N 2p may depend on it.", "The remaining notes are on the crystal's structure and ground state.", "Its volume ends 5% smaller than in the measured structure from which it began. The calculation leaves out thermal and zero-point expansion."]}, "run_times": {"this_property": ["Our DFT code, r²SCAN+rVV10 single point with density of states (62 atoms, 45 k-points, 385-point k-mesh for the density of states): 93 s on 16 vCPUs (AMD EPYC)."]}}